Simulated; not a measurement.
{"formula": "La5YN4", "space_group": "C2/m", "property": "band gap", "method": {"name": "HSE06, without phonons or spin–orbit coupling", "program": "dft", "known_error": "In our tests HSE06 left no gap in two magnets that are measured to have one of about 1 eV or more."}, "notes": ["The calculation keeps the crystal's symmetry, so it could miss a gap that needs orbitals or charges to order, or atoms to pair."], "caution": "The crystal's structure or ground state is in some doubt; see the notes after the results.", "structure": {"cell": {"a": 16.111, "b": 3.639, "c": 7.586, "beta": 102.3}, "sites": [["La", "2a", 0, 0, 0], ["La", "4i", 0.338, 0, 0.6533], ["La", "4i", 0.3457, 0, 0.2001], ["Y", "2c", 0, 0, 0.5], ["N", "4i", 0.1573, 0, 0.5747], ["N", "4i", 0.5001, 0, 0.2692]], "relaxed_in": "r²SCAN", "starting_structure": "a calculated one from the Alexandria database"}, "values": {"band_gap_eV": 0.0}, "ground_state": {"method": "r²SCAN", "program": "dft", "energy_above_hull_meV_per_atom": 65, "band_gap_eV": 0.0, "magnetic_order": "ferromagnetic", "kind_of_order_is_decided_in_this_method": false}, "notes_on_the_results": {"notes": ["Neither spin has a gap at the Fermi level in HSE06.", "The remaining notes are on the crystal's structure and ground state.", "The magnetic order is undecided, since no order with opposed spins was tried. DFT often gives a metal weak moments that the real one lacks, so this one's may not be real."]}, "run_times": {"this_property": ["HSE06 single point with band energies (10 atoms, 80 k-points, bands at 10 k-points, spin-polarised): 1.7 min on 16 vCPUs (AMD EPYC)."]}}